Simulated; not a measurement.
{"formula": "La6SnSb", "space_group": "P4/mmm", "property": "orbital make-up of the electronic states", "method": {"name": "r²SCAN, with Löwdin's projections of the states", "program": "our DFT code", "known_error": "In our tests on 61 crystals, our DFT code and VASP agreed within 0.05 eV on a centre and 1 point on a share nine times in ten, but another choice of orbitals often changes a share by 10 to 60% of itself, and typically moves a centre by 0.1 eV, or by 0.3 for an early metal's d and 0.7 for a metal's p."}, "notes": ["Our DFT code projects the states on free atoms' orbitals, made orthogonal by Löwdin's method, and our own script averages over energy, so counts and shares are approximate.", "A shell's centre is the mean energy of the middle 80% of its filled states, over all its element's atoms, and its marks are the means around their 10% and 90% points. Its count includes its share of the bonds, so a formally empty shell has one too.", "Energies are from the Fermi level, and states are counted down to −12 eV, or −17 for La 5d, Sn 5s, Sn 5p, Sb 5s and Sb 5p. A shell may have gaps between its marks, so its centre is a mean and needn't be a level. Weight in a distant band can pull a mark far out, and the centre too.", "Densities of states are of both spins, and are converged to about 5%, except beside narrow peaks and in dips. Those at the Fermi level are averaged over about 0.1 eV, so beside a steep edge they take in its tail.", "The rest of the states lies in shells that aren't named, such as most elements' outer s, or in no orbital, as between the atoms. Most metals' empty p shells aren't projected on, so their neighbours' counts and shares take in part of that weight.", "The d shell of La is wide enough to take in part of the neighbours' states, so its weight in the filled states and at the Fermi level can be too high.", "The f shell of La is empty in the free atom, so its count is mixed in from other states, and its weight in the filled states and at the Fermi level depends much on the projection.", "These states are calculated without spin–orbit coupling, which would split Sb 5p and Sn 5p."], "values": {"filled_shells": {"La 5d": {"electrons_per_atom": 2.3, "centre_eV": -1.24, "lower_mark_eV": -4.0, "upper_mark_eV": -0.2}, "La 4f": {"electrons_per_atom": 0.1, "centre_eV": -0.89, "lower_mark_eV": -2.7, "upper_mark_eV": -0.1}, "Sn 5s": {"electrons_per_atom": 1.3, "centre_eV": -7.08, "lower_mark_eV": -7.2, "upper_mark_eV": -6.7}, "Sn 5p": {"electrons_per_atom": 2.9, "centre_eV": -1.8, "lower_mark_eV": -2.6, "upper_mark_eV": -1.0}, "Sb 5s": {"electrons_per_atom": 1.5, "centre_eV": -9.43, "lower_mark_eV": -9.6, "upper_mark_eV": -9.3}, "Sb 5p": {"electrons_per_atom": 3.6, "centre_eV": -2.82, "lower_mark_eV": -3.4, "upper_mark_eV": -1.8}}, "states_at_the_fermi_level_per_eV_per_atom": 1.28, "mean_states_per_eV_per_atom_in_ranges_from_the_fermi_level": {"−1.5 to 0 eV": 0.9, "−0.3 to 0 eV": 1.34, "0 to 0.3 eV": 1.08, "0 to 1.5 eV": 1.3}, "shares_at_the_fermi_level_percent": {"La 5d": 79, "La 4f": 9, "Sn 5p": 3, "Sb 5p": 2, "the rest": 7}, "states_at_the_fermi_level_per_eV_per_atom_of_its_element": {"La 5d": 1.35, "La 4f": 0.15, "Sn 5s": 0.012, "Sn 5p": 0.28, "Sb 5s": 0.012, "Sb 5p": 0.2}}, "structure": {"cell": {"a": 5.028, "c": 10.068}, "sites": [["La", "1a", 0, 0, 0], ["La", "1b", 0, 0, 0.5], ["La", "4i", 0, 0.5, 0.2507], ["Sn", "1c", 0.5, 0.5, 0], ["Sb", "1d", 0.5, 0.5, 0.5]], "relaxed_in": "r²SCAN", "starting_structure": "a calculated one from the Alexandria database"}, "ground_state": {"method": "r²SCAN", "program": "our DFT code", "energy_above_hull_meV_per_atom": 45, "magnetic_order": "none"}, "notes_on_the_results": {"notes": ["Within 1.5 eV of the Fermi level the density of states, per eV and atom and averaged over about 0.1 eV, is highest (1.83) at +0.80 eV. Within 1.5 eV of the Fermi level it is lowest (0.48) at −1.20 eV."]}, "run_times": {"this_property": ["Our DFT code, r²SCAN single point with density of states (8 atoms, 196 k-points, 1,183-point k-mesh for the density of states): 17 s on 16 vCPUs (AMD EPYC)."]}}